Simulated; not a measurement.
{"formula": "Ta2Te3", "space_group": "P2_1/m", "property": "plasma frequency and Fermi velocity", "method": {"name": "r²SCAN+rVV10", "program": "The DFT code and BoltzTraP2 26.3.1", "known_error": "In our tests on 28 metals, its plasma frequencies missed the measured ones by 13% in the median and were mostly too high, most of all in the magnets Fe and FeSn, at 1.7 and 2.6 times the measured."}, "notes": ["BoltzTraP2 interpolated the bands from 1534 irreducible k-points. The sums over the Fermi surface are at 300 K, without spin–orbit coupling. The plasma frequency is Drude's, unscreened. All electrons are taken to have one mean free path λ, which isn't calculated. Correlations that make electrons heavier are left out."], "caution": "The crystal's structure or ground state is in some doubt; see the notes after the results.", "structure": {"cell": {"a": 7.658, "b": 3.578, "c": 10.268, "beta": 111.04}, "sites": [["Ta", "2e", -0.0002, 0.25, 0.3777], ["Ta", "2e", 0.8699, 0.25, 0.0243], ["Te", "2e", 0.2401, 0.25, 0.199], ["Te", "2e", 0.2658, 0.25, 0.8212], ["Te", "2e", 0.7199, 0.25, 0.4851]], "relaxed_in": "r²SCAN+rVV10", "starting_structure": "a calculated one from the Alexandria database"}, "values": {"plasma_frequency_eV": 1.78, "rms_fermi_velocity_1e5_m_per_s": 3.24, "resistivity_times_mean_free_path_1e-16_ohm_m2": 53.6, "lowest_plasma_frequency_eV": 1.23, "highest_plasma_frequency_eV": 2.52, "resistivity_times_mean_free_path_along_best_axis_1e-16_ohm_m2": 29.4, "resistivity_times_mean_free_path_along_worst_axis_1e-16_ohm_m2": 97.0}, "ground_state": {"method": "r²SCAN+rVV10", "program": "dft", "energy_above_hull_meV_per_atom": 60, "magnetic_order": "none"}, "notes_on_the_results": {"notes": ["The plasma frequency is 2.52 eV along b, 1.28 at 20° from the normal to the ab plane and 1.23 at 20° from a, with a root mean square of 1.78. On their own k-mesh, these sums have 0.30 states per eV and atom at the Fermi level.", "The resistivity times λ is 29.4 × 10⁻¹⁶ Ω m² along b, 85.2 at 17° from the normal to the bc plane and 97.0 at 17° from c, with a harmonic mean of 53.6.", "The remaining notes are on the crystal's structure and ground state.", "The crystal lies 60 meV per atom above another structure of this formula, a measured one (COD 1539830) in space group C2/m."]}, "run_times": {"this_property": ["r²SCAN+rVV10 single point with band energies, 7 runs (10 atoms, 168 k-points): from 14 s (bands at 88 k-points) to 52 s (bands at 1,534 k-points) on 16 vCPUs (AMD EPYC), summing to 2.7 min.", "BoltzTraP2, band interpolation and Boltzmann transport, 4 runs (10 atoms, 5 bands): from 2 s (88 irreducible k-points) to 11 s (1,534 irreducible k-points) on 4 vCPUs (AMD EPYC), summing to 19 s.", "Together these used 45 vCPU-minutes."]}}